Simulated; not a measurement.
{"formula": "Al4SiC4", "space_group": "P6_3mc", "property": "self-trapping of a carrier as a small polaron", "of": {"carrier": "hole"}, "method": {"name": "r²SCAN supercell at one k-point, searched from several distortions in PBEsol, with the carrier's self-interaction avoided by taking its energy from an orbital of the distorted, neutral cell and its forces from a run with a twentieth of it", "program": "VASP 6.6.1, with our DFT code for the permittivities", "known_error": "In 34 cases in oxides and halides, of which only three were free holes, it agreed with measurement on whether a carrier traps itself."}, "notes": ["The supercell has 126 atoms, and its images lie 8.7 Å apart. In that cell, at one mean-value k-point, away from Γ, VASP relaxed three starting distortions with PBEsol, in which none bound the hole, and then the likeliest of them with r²SCAN. In r²SCAN, at that k-point, the undistorted cell's highest filled orbital is 92% on C and 8% on Al, counting only what lies within spheres about the atoms.", "A starting distortion around a single atom was calculated for C, and for no other element. A lower state may have been missed, since the starting structures covered three of the four sites of C.", "Only a few of the crystal's bonds and sites were distorted, so a trap elsewhere isn't ruled out.", "The remaining notes are on the crystal's structure and ground state.", "The gap in r²SCAN is typically 20 to 30% too narrow, by our tests."], "caution": "The crystal's structure or ground state is in some doubt; see the notes after the results.", "structure": {"cell": {"a": 3.276, "c": 21.689}, "sites": [["Al", "2a", 0, 0, 0], ["Al", "2b", "1/3", "2/3", 0.0849], ["Al", "2b", "1/3", "2/3", 0.3035], ["Al", "2b", "1/3", "2/3", 0.8956], ["Si", "2a", 0, 0, 0.1858], ["C", "2a", 0, 0, 0.1], ["C", "2a", 0, 0, 0.3488], ["C", "2b", "1/3", "2/3", 0.2132], ["C", "2b", "1/3", "2/3", 0.9836]], "relaxed_in": "r²SCAN", "starting_structure": "a measured one from the Crystallography Open Database"}, "values": {"trapping_energy_eV": 0.0}, "ground_state": {"method": "r²SCAN", "program": "our DFT code", "energy_above_hull_meV_per_atom": 51, "magnetic_order": "none"}, "notes_on_the_results": {"notes": ["No self-trapped hole was found. From the likeliest starting structure it spread too far to count as localised in both functionals, even when the forces that it exerts on the atoms were artificially increased. So the trapping energy is given as 0. A large polaron, wider than the cell, isn't ruled out.", "The remaining notes are on the crystal's structure and ground state.", "Learned potentials relaxed some other structures of this formula and put them higher, and DFT didn't calculate them, so one may still be lower."]}, "run_times": {"this_property": ["Our DFT code, r²SCAN single point (18 atoms, 98 k-points): 9 s on 4 vCPUs (Intel Xeon).", "Our DFT code, r²SCAN DFPT Γ-point phonons, permittivity and Born charges with their ground state (18 atoms, 128 k-points, further k-points of its own for the field's response): 30 s on 16 vCPUs (AMD EPYC).", "pydefect, finite-size charge corrections, 2 runs: 4 to 5 s each on 4 vCPUs (AMD EPYC)."]}}